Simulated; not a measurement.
{"formula": "Zn2TiO4", "space_group": "P4_322", "property": "point defect", "of": {"defect": "Ti vacancy"}, "method": {"name": "r²SCAN supercell at one k-point, searched from several starting structures in PBEsol, corrected for its size, and set against HSE06's band edges", "program": "VASP 6.6.1, with our DFT code for the band edges and the permittivity, and pydefect 0.10.1 for the correction", "known_error": "This sort of defect wasn't checked systematically, but donors' levels deeper than 0.1 eV were 0.4 eV from measured ones on average, and anion vacancies' 0.6 eV; formation energies were 0.5 eV off for Schottky and Frenkel pairs, nearly all in halides, and a like calculation of neutral oxygen vacancies was 0.8 eV off."}, "notes": ["Charges from +4 to −4 were calculated, in a supercell of 112 atoms whose images lie 11.9 Å apart. There, at one mean-value k-point, away from Γ, VASP relaxed 79 defect structures with PBEsol, and then, with r²SCAN, the best at each charge that the defect held. A relaxation stops, often at its first step in the second functional, once it is predicted to gain under 4 meV more in the first or 8 meV in the second, and that gain is counted. One that runs out of steps may have up to 50 meV left. The size correction (after Kumagai and Oba) uses a static permittivity of 20 to 27 by axis.", "At a charge of −2 or above, the vacancy's holes can bond the anions around it in many ways. So further starting structures brought those anions together, or moved one towards the empty site. The most promising new structures, if any, were also relaxed in r²SCAN, and count where it finds them clearly lower. A still lower one isn't ruled out.", "The remaining notes are on the crystal's structure and ground state.", "The gap in r²SCAN is typically 20 to 30% too narrow, by our tests."], "caution": "Some of these results are doubtful; see the notes after them.", "values": {"host_band_gap_eV": 4.16, "stable_charges": [3, 2, 1, 0, -1, -2, -3, -4], "further_charges_may_be_stable": true, "transition_levels": [{"charges": "+3/+2", "above_valence_band_eV": null, "below_conduction_band_eV": null}, {"charges": "+2/+1", "above_valence_band_eV": null, "below_conduction_band_eV": null}, {"charges": "+1/0", "above_valence_band_eV": 1.17, "below_conduction_band_eV": 2.99}, {"charges": "0/-1", "above_valence_band_eV": 1.26, "below_conduction_band_eV": 2.9}, {"charges": "-1/-2", "above_valence_band_eV": 1.69, "below_conduction_band_eV": 2.48}, {"charges": "-2/-3", "above_valence_band_eV": 1.81, "below_conduction_band_eV": 2.35}, {"charges": "-3/-4", "above_valence_band_eV": 2.16, "below_conduction_band_eV": 2.0}], "formation_energy_with_fermi_level_at_valence_band_top_eV": {"+4": 4.55, "+3": 3.84, "+2": null, "+1": 4.9, "0": 6.07, "-1": 7.33, "-2": 9.01, "-3": 10.82, "-4": 12.98}, "formation_energy_with_fermi_level_in_mid_gap_eV": 4.58, "growth_for_these_energies": {"favours_the_defect": "most", "chemical_potentials_from_elements_at_0_K_eV": {"Ti": -7.85}, "in_equilibrium_with": ["the phases into which the crystal would decompose, in its place", "O₂ gas at 1000 K and 1 bar", "solid ZnO from the Materials Project", "solid Zn₂Ti₃O₈ from the Materials Project"]}, "opposite_growth": {"chemical_potentials_from_elements_at_0_K_eV": {"Ti": -3.5}, "in_equilibrium_with": ["the phases into which the crystal would decompose, in its place", "elemental Zn", "solid ZnO from the Materials Project", "solid Zn₂Ti₃O₈ from the Materials Project"], "adds_to_formation_energy_eV": 4.35}, "unpaired_electrons": {"+3": 1, "+2": 0, "+1": 1, "0": 0, "-1": 1, "-2": 0, "-3": 1, "-4": 0}, "capture_of_a_carrier": {"charge_before": -4, "captures": "hole", "zero_phonon_line_eV": 2.16, "relaxation_energy_eV": 0.54, "mean_phonon_energy_meV": 48, "huang_rhys_factor": 11.3, "classical_barrier_to_nonradiative_capture_eV": 1.21, "emission_peak_if_radiative_eV": 1.62, "emission_width_at_300_K_eV": 0.44}}, "structure": {"cell": {"a": 5.999, "c": 8.38}, "sites": [["Zn", "4a", 0, 0.2432, 0], ["Zn", "4c", 0.2534, 0.2534, 0.625], ["Ti", "4b", 0.5, 0.2376, 0], ["O", "8d", 0.0244, 0.2646, 0.2503], ["O", "8d", 0.265, 0.4844, 0.0168]], "relaxed_in": "r²SCAN", "starting_structure": "a measured one from the Crystallography Open Database"}, "ground_state": {"method": "r²SCAN", "program": "our DFT code", "energy_above_hull_meV_per_atom": 13, "magnetic_order": "none"}, "notes_on_the_results": {"notes": ["Aligned by the mean electrostatic potential, HSE06's valence-band top lies 0.85 eV below r²SCAN's, and its conduction-band bottom 0.54 eV above r²SCAN's, whose gap is 2.76 eV with the supercell's settings. Unless it is said below, a deep level stays put while those edges move, so its depth changes by that edge's shift.", "It isn't clear whether one of its orbitals shifts with a band edge from r²SCAN to HSE06, which leaves its level (+3/+2) and its level (+2/+1) unsettled.", "At a charge of −4, its 6 nearest O (at first 1.91 to 2.05 Å away) move about 0.25 Å outwards. At a charge of −3, with one unpaired electron and 79% of the atoms' spin on two O, its 6 nearest O (at first 1.91 to 2.05 Å away) move about 0.2 Å outwards. At a charge of −2, its 6 nearest O (at first 1.91 to 2.05 Å away) move by up to 0.3 Å outwards and 0.2 Å inwards, and two O have formed a bond of 1.51 Å. At a charge of −1, with one unpaired electron and 87% of the atoms' spin on two O, its 6 nearest O (at first 1.91 to 2.05 Å away) move by up to 0.2 Å outwards and 0.2 Å inwards, and two O have formed a bond of 1.34 Å. At a charge of 0, one O atom nearby moves 1.7 Å, into the empty site, and then has 2 O at 1.43 to 1.53 Å.", "These energies put the crystal 13 meV per atom above its competing phases of other formulas, which is within the functional's error, so it is taken as level with them, which narrows the chemical potentials' range or fixes them.", "At a charge of −4 the defect can capture a hole from the valence-band top, which frees 2.16 eV. The atoms then move, by 1.6 amu^½ Å in mass-weighted distance, and give 0.54 eV to phonons, so the emission peaks at 1.62 eV. Of that relaxation, 0.28 eV is the correction for the cell's size, mostly for the ions' polarisation beyond it. The motion and its forces are only those within the cell. By the forces that set off that motion, the phonons' mean energy is 48 meV, and so the Huang–Rhys factor is 11. That makes the band 0.38 eV wide at half its height in the cold, and 0.44 eV at 300 K. The two states' parabolas cross 1.2 eV up, which is the classical barrier to capture without light. Any error in HSE06's gap passes into these energies. Stiff modes rule the phonons' mean energy, so the Huang–Rhys factor is a lower bound. The hole is taken from its band's edge, though by this method it first traps itself in this crystal, by 0.47 eV, which would lower the zero-phonon line by as much. In our tests in GaN, this method's emission peaks were 0.15 to 0.9 eV too low.", "With the Fermi level at the conduction-band bottom, Zn on Ti's site and a distant vacancy of Zn together cost 2.3 eV less, so there this vacancy may turn into such a pair.", "These numbers aren't settled, and are only for information. With the Fermi level at the valence-band top, the formation energy came out at 4.22 eV at a charge of +2. Counted from the valence-band top, the runs put the level (+3/+2) at 0.38 eV and the level (+2/+1) at 0.67 eV.", "O₂ is taken as no richer than at 1000 K and 1 bar, and all else is at 0 K. With the Fermi level less than 0.92 eV below the conduction-band bottom its energy is below zero, so it would form until it had pushed the Fermi level back.", "At a charge of +4, where it isn't stable, the last carriers may be the band's own, which only so small a cell holds near the defect. The size correction reaches 2.0 eV, so the energy at a charge of −4 is less sure. The charges 0 and −2 are stable by 0.06 eV at most, which is within this method's error, so they may not all be stable. Its structure at a charge of +3, +2 and +1 isn't described here, and may differ by bonds that are broken or made. Only the nearest neighbours are listed, so longer bonds may be left out. In such a compound of Ti, HSE06's gap may be too wide as well as too narrow, and the levels' depths err with it. The edges' error also passes into the formation energies of charged states, and of those with a shallow or localised carrier."]}, "run_times": {"this_property": ["Our DFT code, r²SCAN single point (28 atoms, 36 k-points): 11 s on 4 vCPUs (AMD EPYC 9R45).", "Our DFT code, HSE06 single point with band energies (28 atoms, 32 k-points, bands at 3 k-points): 2.1 min on 16 vCPUs (AMD EPYC).", "Our DFT code, r²SCAN single point with band energies (28 atoms, 64 k-points, bands at 4 k-points): 30 s on 4 vCPUs (AMD EPYC).", "Our DFT code, r²SCAN DFPT Γ-point phonons, permittivity and Born charges with their ground state (28 atoms, 64 k-points, further k-points of its own for the field's response): 11 min on 4 vCPUs (Intel Xeon Platinum 8259CL).", "pydefect, finite-size charge corrections, 88 runs: 2 to 6 s each on 4 vCPUs, summing to 3.8 min.", "Its runs, timed or not, include those on the perfect crystal, and any on an element, but not those behind its hull of competing phases."]}}